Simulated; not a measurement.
{"formula": "SrCaMg4Pt2", "space_group": "Amm2", "property": "orbital make-up of the electronic states", "method": {"name": "r²SCAN, with Löwdin's projections of the states", "program": "our DFT code", "known_error": "In our tests on 61 crystals, our DFT code and VASP agreed within 0.05 eV on a centre and 1 point on a share nine times in ten, but another choice of orbitals often changes a share by 10 to 60% of itself, and typically moves a centre by 0.1 eV, or by 0.3 for an early metal's d and 0.7 for a metal's p."}, "notes": ["Our DFT code projects the states on free atoms' orbitals, made orthogonal by Löwdin's method, and our own script averages over energy, so counts and shares are approximate.", "A shell's centre is the mean energy of the middle 80% of its filled states, over all its element's atoms, and its marks are the means around their 10% and 90% points. Its count includes its share of the bonds, so a formally empty shell has one too.", "Energies are from the Fermi level, and states are counted down to −12 eV. A shell may have gaps between its marks, so its centre is a mean and needn't be a level. Weight in a distant band can pull a mark far out, and the centre too.", "Densities of states are of both spins, and are converged to about 5%, except beside narrow peaks and in dips. Those at the Fermi level are averaged over about 0.1 eV, so beside a steep edge they take in its tail.", "The empty d shells of Sr and Ca are projected on for the shares, and not for the counts.", "The d shells of Sr and Ca are wide enough to take in part of the neighbours' states, so their weight at the Fermi level can be too high.", "These states are calculated without spin–orbit coupling, which would split Pt 5d."], "caution": "Some of these results are doubtful; see the notes after them.", "structure": {"cell": {"a": 8.092, "b": 4.294, "c": 10.95}, "sites": [["Sr", "2a", 0, 0, 0], ["Ca", "2b", 0.5, 0, 0.109], ["Mg", "4c", 0.1937, 0, 0.7184], ["Mg", "4c", 0.3138, 0, 0.3896], ["Pt", "2a", 0, 0, 0.2842], ["Pt", "2b", 0.5, 0, 0.8234]], "relaxed_in": "r²SCAN", "starting_structure": "a calculated one from the Open Quantum Materials Database"}, "values": {"filled_shells": {"Pt 5d": {"electrons_per_atom": 9.6, "centre_eV": -3.25, "lower_mark_eV": -3.9, "upper_mark_eV": -2.6}}, "states_at_the_fermi_level_per_eV_per_atom": 0.56, "mean_states_per_eV_per_atom_in_ranges_from_the_fermi_level": {"−1.5 to 0 eV": 0.36, "−0.3 to 0 eV": 0.42, "0 to 0.3 eV": 0.61, "0 to 1.5 eV": 0.52}, "shares_at_the_fermi_level_percent": {"Sr 4d": 19, "Ca 3d": 13, "Pt 5d": 7, "the rest": 61}, "states_at_the_fermi_level_per_eV_per_atom_of_its_element": {"Sr 4d": 0.85, "Ca 3d": 0.56, "Pt 5d": 0.16}}, "ground_state": {"method": "r²SCAN", "program": "our DFT code", "energy_above_hull_meV_per_atom": 10, "magnetic_order": "none"}, "notes_on_the_results": {"notes": ["Within 1.5 eV of the Fermi level the density of states, per eV and atom and averaged over about 0.1 eV, is highest (0.64) at +0.10 eV. Within 1.5 eV of the Fermi level it is lowest (0.22) at the lower end of that range.", "The rest of the states lies in shells that aren't named, such as most elements' outer s, or in no orbital, as between the atoms. At the Fermi level it is so large that the named shells are a poor description. Most metals' empty p shells aren't projected on, so their neighbours' counts and shares take in part of that weight."]}, "run_times": {"this_property": ["Our DFT code, r²SCAN single point with density of states, 2 runs (8 atoms, 405 k-points, 2,312-point k-mesh for the density of states): 47 to 48 s each on 16 vCPUs (AMD EPYC).", "Of these, the runs added for the analysis of the shells (methods run: r²SCAN) used 13 vCPU-minutes.", "Of these, the runs added for the analysis of the Fermi level (methods run: r²SCAN) used 13 vCPU-minutes.", "A calculation may also rest on runs that weren't added for it."]}}